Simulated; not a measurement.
{"property": "formation energy and charge levels of a defect in a 2D semiconductor or insulator", "host": "monolayer MoTe₂ (2H)", "formula": "MoTe2", "defect": "Sc on a site of Te", "symbol": "Sc_Te", "series": ["Atoms on a site of Te, in monolayer MoTe₂, with what is put in changing", "Monolayers with Sc on the site of an anion, with the host changing"], "method": "Plane-wave PAW DFT in our DFT code, on a free-standing monolayer that repeats only in its plane, with no symmetry and no vibrations. r²SCAN+rVV10 made 95 rough relaxations in a cell of 36 sites at one k-point, from different sites, remade bonds, random moves and net spins, and from the lowest neutral shapes among 120 relaxations in a learned potential. The search had no starts from the learned potential PET-MAD. In 3,051 other cases its starts gave a neutral form over 0.1 eV (4% of a typical gap) below the other first starts' in 1.0%, and such a form of another defect in 2.4%. That test covered only neutral states. r²SCAN+rVV10 relaxed the lowest few at each charge in the main cell of 108 sites at Γ, and HSE06, which has no dispersion here, relaxed the lowest few of those, and each charge's shape at the next. r²SCAN+rVV10 also tried HSE06's lowest. rev-vdW-DF2 relaxed only r²SCAN+rVV10's lowest, or failing that HSE06's. Each of these three functionals has its own lattice, which is held. Forces were brought under 0.025 eV/Å. The charges from −2 to +2 were tried. The screened hybrid is a single point on HSE06's structure. It is r²SCAN with a share of exact exchange that follows the sheet's calculated screening, from 5% at short range to 100% at long range. Spin–orbit coupling is only in the values that name it, which are single points with any moment along the normal. Each listed charge's lowest state in the main cell was tested by our DFT code's search for lower electronic states. A charged cell is corrected to a lone defect by our own form of the dielectric-slab correction (after Komsa and others, Phys. Rev. X 4, 031044), with r²SCAN+rVV10's static polarisabilities and the far atoms' potentials.", "lab_check_and_known_error": "This kind missed its lab check for levels, sites and ionisation energies, and passed it for the type of doping. The levels were measured by tunnelling in Mo and W dichalcogenides on substrates, while these sheets are free, and are themselves uncertain by 0.1 to 0.35 eV. With spin–orbit shifts added, HSE06's one-electron levels missed 21 measured depths by 0.30 eV on average (14% of the gap, against a mark of 10%), mostly by being shallower, and ordered 87% of clearly different pairs rightly. Its charge transition levels missed 12 by 0.29 eV (15%), the screened hybrid's by 0.27 (14%), and both ordered only 55% rightly. HSE06 had the measured type of doping in 24 of 26 cases, and the site, shape or spin in 10 of 14, some of them measured on thicker crystals, and two hosts' ionisation energies missed by 3% on average. Before doubtful measurements were set aside those were 25 of 29, 10 of 15 and, for three hosts, 6%. No formation energy was checked against a measurement. In r²SCAN+rVV10, and mostly in Mo and W dichalcogenides, a cell about twice as large moved formation energies and levels by 0.02 eV on average (under 1% of the mean energy or gap), though a shallow carrier's can move by 0.2. In that functional VASP repeated 49 formation energies to 0.02 eV on average (0.7% of their mean size), and 99 levels to under 0.01 eV (0.3% of the gap). In 59 cases from across this kind, a search with three times the starts found an HSE06 state that was over 0.1 eV lower (4% of a typical gap) at 10 of 195 charges, by up to 0.85 eV, though at none in a Mo or W dichalcogenide.", "definitions": "A defect counts as named while its guests stay near their sites and no other atom leaves its own by most of a bond. Other defects of the same atoms, such as swaps, weren't searched in full. Charge transition levels are thermodynamic, between the lowest shapes and spins found at each charge, and include the weakly screened energy of charging a sheet in vacuum. Of the band gaps, only the screened hybrid's and G₀W₀'s have that energy too, so a level just beyond another method's edge (a negative depth) can be inside a free sheet's gap. The screened hybrid's depths can be a few tenths of an eV too large, as its gap is mostly wider than G₀W₀'s and lacks spin–orbit coupling. A substrate or a dielectric would narrow the gap, and make donors and acceptors shallower. A carrier spreads over the cell if its mean weight on the outer half of the atoms is over 60% of that on all. A charge that is only such a carrier isn't counted, and a method that doesn't hold a charge has no value for its levels. A defect that is positive at mid-gap acts as a donor, and one that is negative as an acceptor, while a neutral one may still be a deep trap. There two charges are given where a level lies within 0.1 eV, and a neutral defect's spread carrier counts as given up. The screening length is 2π times the in-plane polarisability. One-electron levels are Kohn–Sham eigenvalues above that method's valence band, aligned by the far atoms with no charge correction. They're among the ten bands on either side of the last filled one, less those that spread over the cell. Without spin or spin–orbit coupling each holds two electrons. HSE06's solid reservoirs have r²SCAN+rVV10's cells, which are scaled to its own minimum unless they hold layers, chains or molecules. In a limit that is rich in one of the host's elements, the monolayer sets the other's, and no further compound is considered. A method in which the monolayer is unstable against its elements has no such limits. Heights count from the bent sheet, and nearest atoms are in Å from the defect's middle, with z along the normal. Moments are Hirshfeld's. A small v is a vacancy.", "notes": ["Sc_Te(-1) is counted, in r²SCAN+rVV10 and the runs that start from it, with another shape. There: One Sc lies on a site of Te, with 3 Mo at 2.77 Å and 7 Te at 3.42 (×6) and 3.67 Å.", "In HSE06 the level to the charge +2 lies well inside the valence band, and isn't listed.", "In r²SCAN+rVV10 the level to the charge -2 lies well inside the conduction band, and isn't listed."], "host_values": {"lattice_constants_Å": {"HSE06": [3.512], "r²SCAN+rVV10": [3.54], "rev-vdW-DF2": [3.538]}, "bonds_in_HSE06_Å": {"Mo–Te": [2.7]}, "band_gap_eV": {"HSE06": 1.57, "screened hybrid": 1.9, "r²SCAN+rVV10": 1.17, "rev-vdW-DF2": 1.11, "r²SCAN+rVV10 with spin–orbit coupling": 1.04, "G₀W₀ from r²SCAN, on HSE06's structure": 1.67}, "valence_band_from_the_vacuum_eV": {"HSE06": -5.22, "screened hybrid": -5.4, "r²SCAN+rVV10": -5.08, "rev-vdW-DF2": -5.08, "r²SCAN+rVV10 with spin–orbit coupling": -4.95}, "static_screening_length_in_r²SCAN+rVV10_Å": 67.6, "carriers_trapped_by_the_perfect_sheet": {"about": "In the same cells and methods, the sheet with no defect was searched for a pair of holes or of electrons that traps itself, from joined atoms and broken bonds, and in HSE06 for a single carrier, from a few distortions. A positive depth means that they are lower trapped than in the band, and a negative one that the state is metastable. No barrier to trapping was calculated, and none of this was checked against a measurement.", "states": [{"carriers": "an electron", "structure_in_HSE06": "No bond is made or broken. The largest moment is 0.78 μB, on Mo.", "transition": "(0/-1)", "below_the_conduction_band_eV": {"HSE06": -0.06, "screened hybrid": 0.02}}, {"carriers": "two electrons", "structure_in_HSE06": "No bond is made or broken. The largest moment is 0.80 μB, on Mo.", "transition": "(0/-2)", "below_the_conduction_band_eV": {"HSE06": -0.33, "screened hybrid": -0.24}}]}, "formation_energy_eV_per_formula_unit": {"HSE06": -1.0, "r²SCAN+rVV10": -0.66, "rev-vdW-DF2": -0.53}}, "formation_energy_when_neutral_eV": {"from hcp Sc and solid Te (P3_121)": {"HSE06": 1.34, "r²SCAN+rVV10": 1.37, "rev-vdW-DF2": 1.36}, "on the two limits": "They are lower bounds, since a guest's own compounds with the host's elements may form first, which can raise them by several eV.", "Mo-rich, with Sc from hcp Sc": {"HSE06": 0.84, "r²SCAN+rVV10": 1.03, "rev-vdW-DF2": 1.09}, "Te-rich, with Sc from hcp Sc": {"HSE06": 1.34, "r²SCAN+rVV10": 1.37, "rev-vdW-DF2": 1.36}}, "charge_with_the_Fermi_level_at_mid_gap": {"HSE06": "0", "screened hybrid": "0", "r²SCAN+rVV10": "0", "rev-vdW-DF2": "0"}, "charges_stable_within_the_gap": {"HSE06": [1, 0, -1], "screened hybrid": [1, 0, -1]}, "charge_transition_levels": [{"transition": "(+1/0)", "from_the_vacuum_eV": {"HSE06": -4.92, "screened hybrid": -4.87, "r²SCAN+rVV10": -4.93, "rev-vdW-DF2": -5.01, "r²SCAN+rVV10 with spin–orbit coupling": -4.91}, "above_the_valence_band_eV": {"HSE06": 0.29, "screened hybrid": 0.53, "r²SCAN+rVV10": 0.15, "rev-vdW-DF2": 0.07, "r²SCAN+rVV10 with spin–orbit coupling": 0.04}, "below_the_conduction_band_eV": {"HSE06": 1.28, "screened hybrid": 1.38, "r²SCAN+rVV10": 1.03, "rev-vdW-DF2": 1.04, "r²SCAN+rVV10 with spin–orbit coupling": 1.0}}, {"transition": "(0/-1)", "caution": "Some of these results are doubtful; see the notes after them.", "from_the_vacuum_eV": {"HSE06": -4.22, "screened hybrid": -4.05, "r²SCAN+rVV10": -4.19, "rev-vdW-DF2": -4.26, "r²SCAN+rVV10 with spin–orbit coupling": -4.17}, "above_the_valence_band_eV": {"HSE06": 1.0, "screened hybrid": 1.35, "r²SCAN+rVV10": 0.89, "rev-vdW-DF2": 0.82, "r²SCAN+rVV10 with spin–orbit coupling": 0.77}, "below_the_conduction_band_eV": {"HSE06": 0.57, "screened hybrid": 0.55, "r²SCAN+rVV10": 0.29, "rev-vdW-DF2": 0.29, "r²SCAN+rVV10 with spin–orbit coupling": 0.26}, "notes_on_the_results": {"caution": ["At the charge -1, r²SCAN+rVV10 has another shape or spin than HSE06, and rev-vdW-DF2 starts from that."]}}], "agreement_of_the_methods": "HSE06, r²SCAN+rVV10 and rev-vdW-DF2 agree on the sign of the formation energy from the elements, and span 0.03 eV, or 2% of the largest. HSE06, screened hybrid, r²SCAN+rVV10 and rev-vdW-DF2 agree on its charge at mid-gap. From the vacuum, the 4 functionals' (+1/0) levels span 0.14 eV, or 9% of HSE06's gap. From the vacuum, the 4 functionals' (0/-1) levels span 0.21 eV, or 13% of HSE06's gap.", "states": [{"charge": 1, "method": "HSE06", "net_spin_μB": 2, "structure": "One Sc lies 0.16 Å outwards from a site of Te, with 3 Mo at 2.80 Å and 6 Te at 3.38 Å.", "largest_moments_μB": ["Sc 0.48", "Mo 0.48", "Mo 0.48", "Mo 0.48", "Mo -0.08", "Mo -0.08", "Mo -0.08"], "Bader_charges_e": ["Sc +1.42"], "one_electron_levels_in_the_gap_eV": {"HSE06": ["0.91 (×2): down, empty, 55% on Mo, 26% on Te, 19% on Sc"], "r²SCAN+rVV10 with spin–orbit coupling": ["0.43 (×2): empty"]}, "charge_correction_eV": 0.69, "nearest_atoms": ["Sc 0.00 0.00 1.85", "Mo 0.00 -1.92 -0.19", "Mo -1.66 0.96 -0.18", "Mo 1.66 0.96 -0.18", "Te 3.38 -0.01 1.71", "Te -3.38 -0.01 1.71", "Te 1.70 -2.92 1.71", "Te -1.70 -2.92 1.71", "Te -1.68 2.94 1.71", "Te 1.68 2.94 1.71", "Te 0.00 0.00 -2.06"], "next_states_found": [{"higher_by_eV": {"HSE06": 0.08}, "net_spin_μB": 0, "structure": "One Sc lies 0.16 Å outwards and 0.34 Å sideways from a site of Te, with 3 Mo at 2.66 and 2.91 (×2) Å and 4 Te at 3.12 (×2) and 3.36 (×2) Å. Its moments are opposed (a broken-symmetry state), so this isn't a true gap between multiplets."}]}, {"charge": 0, "method": "HSE06", "net_spin_μB": 1, "structure": "One Sc lies 0.09 Å outwards and 0.22 Å sideways from a site of Te, with 3 Mo at 2.69 and 2.83 (×2) Å and 6 Te at 3.21, 3.23, 3.36, 3.38 and 3.59 (×2) Å.", "largest_moments_μB": ["Mo 0.55", "Mo 0.52", "Mo -0.19", "Sc 0.14", "Mo -0.08", "Mo -0.05", "Mo -0.05"], "Bader_charges_e": ["Sc +1.41"], "one_electron_levels_in_the_gap_eV": {"HSE06": ["0.08 (×2): up, filled, 66% on Mo, 26% on Te, 8% on Sc", "0.21: down, filled, 57% on Mo, 26% on Te, 17% on Sc", "1.19: down, empty, 56% on Mo, 25% on Te, 18% on Sc"], "r²SCAN+rVV10 with spin–orbit coupling": ["0.03: filled", "0.09: filled", "0.17: filled", "0.68: empty"]}, "nearest_atoms": ["Sc 0.00 0.00 1.77", "Mo 0.01 -1.80 -0.23", "Mo 1.65 1.24 -0.17", "Mo -1.64 1.24 -0.17", "Te -1.69 -2.73 1.70", "Te 1.71 -2.73 1.70", "Te -3.35 0.21 1.70", "Te 3.37 0.21 1.70", "Te 1.68 3.18 1.71", "Te -1.66 3.19 1.71", "Te 0.01 0.22 -2.02"]}, {"charge": -1, "method": "HSE06", "net_spin_μB": 0, "structure": "One Sc lies 0.34 Å inwards from a site of Te, with 3 Mo at 2.78 Å and 7 Te at 2.97 and 3.48 (×6) Å.", "Bader_charges_e": ["Sc +1.48"], "one_electron_levels_in_the_gap_eV": {"HSE06": ["0.13 (×2): filled, 63% on Mo, 25% on Te, 12% on Sc"], "r²SCAN+rVV10 with spin–orbit coupling": ["0.35 (×4): filled"]}, "charge_correction_eV": 0.6, "nearest_atoms": ["Sc 0.00 0.00 1.39", "Mo 0.00 -2.31 -0.15", "Mo -2.00 1.16 -0.15", "Mo 2.01 1.16 -0.15", "Te 0.00 0.00 -1.58", "Te 3.46 0.00 1.78", "Te 1.73 3.00 1.78", "Te -1.72 3.00 1.78", "Te 1.73 -2.99 1.78", "Te -3.45 0.00 1.78", "Te -1.73 -2.99 1.78"], "next_states_found": [{"higher_by_eV": {"HSE06": 0.04}, "net_spin_μB": 0, "structure": "One Sc lies on a site of Te, with 3 Mo at 2.76 Å and 7 Te at 3.41 (×6) and 3.61 Å."}]}], "lowest_neutral_shapes_of_the_search": [{"method": "r²SCAN+rVV10, roughly, in the small cell", "above_the_lowest_eV": 0.0, "net_spin_μB": 1, "structure": "One Sc lies 0.10 Å outwards and 0.23 Å sideways from a site of Te, with 3 Mo at 2.70, 2.82 and 2.86 Å and 6 Te at 3.22, 3.28, 3.36, 3.46, 3.61 and 3.67 Å."}, {"method": "r²SCAN+rVV10, roughly, in the small cell", "above_the_lowest_eV": 0.13, "net_spin_μB": 1, "structure": "One Sc lies 0.29 Å inwards and 0.34 Å sideways from a site of Te, with 4 Mo at 2.74 (×2), 3.00 and 3.87 Å and 5 Te at 3.03, 3.19, 3.21, 3.51 and 3.55 Å."}, {"method": "r²SCAN+rVV10, roughly, in the small cell", "above_the_lowest_eV": 1.14, "net_spin_μB": 1, "structure": "One Mo lies 0.09 Å from the sheet's middle plane, in a hollow, with 2 Mo at 2.63 Å, 6 Te at 2.71 (×4), 2.86 and 2.92 Å and 1 Sc at 3.54 Å. One Sc lies 0.40 Å inwards and 0.40 Å sideways from a site of Te, with 5 Te at 2.80, 3.19 (×2) and 3.46 (×2) Å and 3 Mo at 2.85 (×2) and 3.54 Å. A site of Mo is empty, and around it Te–Te is 3.53 (×2), 3.66 (×2), 3.69 and 3.93 Å, against 3.54 and 3.59 Å in the perfect sheet. Those two sites are 2.72 Å apart."}, {"method": "r²SCAN+rVV10, roughly, in the small cell", "above_the_lowest_eV": 1.45, "net_spin_μB": 1, "structure": "One Mo lies 0.35 Å from the sheet's middle plane, in a hollow, with 3 Mo at 2.60, 2.76 and 3.58 Å, 6 Te at 2.67, 2.71, 2.79, 2.95 (×2) and 3.03 Å and 1 Sc at 2.70 Å. One Sc lies 1.49 Å from the sheet's middle plane, in a hollow, with 3 Mo at 2.70, 3.03 and 3.29 Å and 4 Te at 2.73, 2.90 and 3.04 (×2) Å. A site of Te is empty, and around it Mo–Mo is 3.07 Å, against 3.54 Å in the perfect sheet. A site of Mo is empty, and around it Te–Te is 3.46, 3.54, 3.58 (×2), 3.89 and 4.06 Å, against 3.54 and 3.59 Å in the perfect sheet. Those two sites are 2.72 Å apart. Of the host's atoms, these have drawn together: Mo–Mo from 3.54 to 3.07 Å and Mo–Mo from 3.54 to 3.18 Å. The sheet bends by 0.2 Å across the cell."}], "run_times": ["r²SCAN+rVV10 single point in our DFT code (36 atoms): 14 s on 4 vCPUs (AMD EPYC).", "r²SCAN+rVV10 rough relaxations of the search, up to eight in turn, in our DFT code, 20 runs (36 atoms): 69 to 3,052 s each on 4 vCPUs (AMD EPYC 9755).", "relaxations with a learned potential, and not DFT (36 atoms): 2 s on one shared H100.", "r²SCAN+rVV10 single point in our DFT code, 6 runs (108 atoms): 43 to 246 s each on 16 vCPUs (AMD EPYC, AMD EPYC 9755, Intel Xeon 6975P-C).", "r²SCAN+rVV10 relaxation in our DFT code, 14 runs (108 atoms): 139 to 732 s each on 16 vCPUs (AMD EPYC 9755, Intel Xeon 6975P-C).", "HSE06 single point in our DFT code (108 atoms): 14 s on one H100.", "HSE06 relaxation in our DFT code, 14 runs (108 atoms): 13 to 61 s each on one H100.", "HSE06 search for a lower electronic state in our DFT code, 6 runs (108 atoms): 51 to 85 s each on one H100.", "r²SCAN+rVV10 search for a lower electronic state in our DFT code, 5 runs (108 atoms): 538 to 2,908 s each on 16 vCPUs (AMD EPYC 9755, Intel Xeon 6975P-C).", "screened hybrid single point in our DFT code (108 atoms): 31 s on one H200.", "screened hybrid single point with a search for a lower electronic state in our DFT code, 4 runs (108 atoms): 78 to 157 s each on one H100.", "rev-vdW-DF2 single point in our DFT code (108 atoms): 26 s on 16 vCPUs (AMD EPYC).", "rev-vdW-DF2 relaxation with a search for a lower electronic state in our DFT code, 4 runs (108 atoms): 139 to 609 s each on 16 vCPUs (AMD EPYC 9755, Intel Xeon 6975P-C).", "r²SCAN+rVV10 spin–orbit single point in our DFT code (108 atoms): 15 s on one H200.", "r²SCAN+rVV10 spin–orbit single point with a search for a lower electronic state in our DFT code, 4 runs (108 atoms): 28 to 69 s each on one H100."]}